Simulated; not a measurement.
{"formula": "MgZrN2", "space_group": "R-3m", "property": "self-trapping of a carrier as a small polaron", "of": {"carrier": "electron"}, "method": {"name": "r²SCAN supercell at one k-point, searched from several distortions in PBEsol, with the carrier's self-interaction avoided by taking its energy from an orbital of the distorted, neutral cell and its forces from a run with a twentieth of it", "program": "VASP 6.6.1, with our DFT code for the permittivities", "known_error": "In 34 cases in oxides and halides, of which only three were free holes, it agreed with measurement on whether a carrier traps itself."}, "notes": ["A starting distortion around a single atom was calculated for Zr, and for no other element.", "The remaining notes are on the crystal's structure and ground state.", "The gap in r²SCAN is typically 20 to 30% too narrow, by our tests."], "caution": "The crystal's structure or ground state is in some doubt; see the notes after the results.", "structure": {"cell": {"a": 3.214, "c": 15.383}, "sites": [["Mg", "3a", 0, 0, 0], ["Zr", "3b", 0, 0, 0.5], ["N", "6c", 0, 0, 0.2461]], "relaxed_in": "r²SCAN", "starting_structure": "a calculated one from the Alexandria database"}, "values": {"trapping_energy_eV": 0.0}, "ground_state": {"method": "r²SCAN", "program": "our DFT code", "energy_above_hull_meV_per_atom": 11, "magnetic_order": "none"}, "notes_on_the_results": {"notes": ["The supercell has 60 atoms, and its images lie 9.6 Å apart. In that cell, at one mean-value k-point, away from Γ, VASP relaxed two starting distortions with PBEsol, in which none bound the electron, and then the likeliest of them with r²SCAN. In r²SCAN, at that k-point, the undistorted cell's lowest empty orbital is 74% on Zr and 23% on N, counting only what lies within spheres about the atoms, which would miss much of it if it is s-like.", "No self-trapped electron was found. From the likeliest starting structure it spread too far to count as localised in both functionals, even when the forces that it exerts on the atoms were artificially increased. So the trapping energy is given as 0. A large polaron, wider than the cell, isn't ruled out.", "The remaining notes are on the crystal's structure and ground state.", "The crystal lies 11 meV per atom above another structure of this formula, one from the Materials Project in space group I4_1/amd."]}, "run_times": {"this_property": ["Our DFT code, r²SCAN single point (4 atoms, 196 k-points): 5 s on 4 vCPUs (AMD EPYC).", "Our DFT code, r²SCAN DFPT Γ-point phonons, permittivity and Born charges with their ground state (4 atoms, 338 k-points, further k-points of its own for the field's response): 26 s on 4 vCPUs (AMD EPYC).", "pydefect, finite-size charge corrections, 2 runs: 2 s each on 4 vCPUs (Intel Xeon)."]}}